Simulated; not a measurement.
{"formula": "Ba4Zr3S10", "space_group": "I4/mmm", "property": "surface energy and band edges", "of": {"face": "(1 0 0)", "termination": "Ba4Zr3S10, with Ba4Zr3S10 at 2.50 Å beneath it as cut"}, "method": {"name": "r²SCAN+rVV10 on a slab, with HSE06 for the band edges that are marked so", "program": "dft", "known_error": "In our tests on ten faces, ionisation energies were on average 0.4 eV off in HSE06 and 0.8 in r²SCAN, and up to 1.1 and 1.7 too low (MgO), and seven faces' affinities 0.3 and 0.4 eV off on average, and up to 0.9 and 1.2; the surface energy is untested."}, "notes": ["The band edges are the crystal's own, and leave out the face's states in the gap.", "The cut breaks 15.7 Ba–S (3.31 to 3.57 Å) and 3.4 Zr–S (2.50 Å) bonds per nm², for the two new faces together.", "The slab is bare and stoichiometric. A learned potential (PET-OMat) chose its cut and starting positions, from which r²SCAN+rVV10 relaxed it, with its middle held. A reconstruction may have been missed."], "caution": "The crystal's structure or ground state is in some doubt; see the notes after the results.", "values": {"surface_energy_J_per_m2": 0.65, "ionisation_energy_eV": 4.75, "electron_affinity_eV": 4.02, "ionisation_energy_hse06_eV": 5.04, "electron_affinity_hse06_eV": 3.86, "gap_at_face_eV": 0.33, "filled_surface_states_above_valence_top_eV": 0.4, "tensile_surface_stress_averaged_over_directions_N_per_m": 0.9, "outer_atoms_move_out_from_slab_middle_A": {"S": {"least": -0.39, "greatest": 0.19}, "Zr": -0.09, "Ba": -0.42}}, "structure": {"cell": {"a": 5.001, "c": 35.61}, "sites": [["Ba", "4e", 0, 0, 0.3001], ["Ba", "4e", 0, 0, 0.4322], ["Zr", "2a", 0, 0, 0], ["Zr", "4e", 0, 0, 0.143], ["S", "4c", 0, 0.5, 0], ["S", "4e", 0, 0, 0.0705], ["S", "4e", 0, 0, 0.2132], ["S", "8g", 0, 0.5, 0.1392]], "relaxed_in": "r²SCAN+rVV10", "starting_structure": "a calculated one from the Materials Project", "slab": {"atoms": 119, "thickness_A": 17.5, "surface_cell": {"a": 5.0, "b": 35.61, "gamma": 90.0}}}, "ground_state": {"method": "r²SCAN+rVV10", "program": "dft", "energy_above_hull_meV_per_atom": 13, "magnetic_order": "none"}, "notes_on_the_results": {"notes": ["The remaining notes are on the crystal's structure and ground state.", "At its size, the gap in r²SCAN+rVV10 is typically 20 to 40% too narrow, by our tests, and can be under half the real one."]}, "run_times": {"this_property": ["The learned potential PET-OMat, first guess at the structure, which DFT may not use (17 atoms): 12 s on 4 vCPUs (AMD EPYC).", "The learned potential PET-OMat, screening and relaxations of candidate slabs, 4 runs: from 82 s (at most 128 atoms, 1 face) to 5.9 min (at most 128 atoms, 12 faces) on 16 vCPUs, summing to 17 min.", "r²SCAN+rVV10 relaxation in a fixed cell, 8 runs (cell with vacuum): from 14 s (34 atoms, 25 k-points, 3 steps) to 9.4 min (170 atoms, 6 k-points, 7 steps) on 16 vCPUs (AMD EPYC), summing to 26 min.", "r²SCAN+rVV10 single point, 3 runs (17 atoms): from 17 s (16 k-points, cell with vacuum) to 31 s (72 k-points) on 4 vCPUs (AMD EPYC), summing to 77 s.", "r²SCAN+rVV10 single point, 11 runs: from 18 s (34 atoms, 36 k-points, cell with vacuum) to 6.0 min (170 atoms, 6 k-points, cell with vacuum) on 16 vCPUs, summing to 27 min.", "r²SCAN+rVV10 single point with band energies, 4 runs (cell with vacuum): from 49 s (34 atoms, 36 k-points, bands at 17 k-points) to 9.8 min (170 atoms, 6 k-points, bands at 10 k-points) on 16 vCPUs (AMD EPYC), summing to 20 min.", "r²SCAN+rVV10 single point with band energies (17 atoms, 49 k-points, bands at 1 k-point): 17 s on 4 vCPUs (AMD EPYC).", "HSE06 single point with band energies, 2 runs (17 atoms, 49 k-points, bands at 1 k-point): 33 to 43 s each on 16 vCPUs (AMD EPYC).", "HSE06 single point (17 atoms, 16 k-points, cell with vacuum): 2.0 min on 16 vCPUs (AMD EPYC).", "HSE06 single point (85 atoms, 4 k-points, cell with vacuum): 1.8 h on 32 vCPUs (Intel Xeon).", "Together these used 83 vCPU-hours.", "These runs were for 4 cuts of its faces together."]}}